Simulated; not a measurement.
{"formula": "BaCuCrSe3", "space_group": "P2_1/m", "property": "electronic permittivity and Born charges", "method": {"name": "HSE06 perturbation theory, with the ions held, on the structure from r²SCAN, in its magnetic order", "program": "dft", "known_error": "In our tests of HSE06 on 15 magnetic insulators, beside four in which it gave no value or didn't finish, the electronic permittivity was typically 6% from the measured one, and no crystal's mean error was much over 10%, except in two compounds of Eu, whose values were 20 and 51% too high."}, "notes": ["The indices and the reflectance, at normal incidence, hold well below the gap and above the vibrations, and the polarisability is by Clausius and Mossotti's relation. A single permittivity is a mean over directions, and the single index and the reflectance follow from the mean electronic permittivity. The principal indices are listed lowest first, and the birefringence is their spread.", "Tensors have x along a and y in the plane of a and b, and a Born tensor is that of the atom at its site's listed position, with a row for each direction of the field. An element's sites are numbered in the structure's order.", "The structure's stability wasn't tested in HSE06.", "The remaining notes are on the crystal's structure and ground state.", "r²SCAN can choose the wrong magnetic order, or give one to a crystal that really has none."], "caution": "Some of these results are doubtful; see the notes after them.", "values": {"electronic_permittivity": 8.06, "refractive_index": 2.84, "principal_refractive_indices": [2.56, 2.956, 2.979], "birefringence": 0.419, "reflectance_below_the_gap": 0.229, "electronic_polarisability_Å3_per_formula_unit": 23.5, "electronic_permittivity_tensor": [[7.09, 0, 0.94], [0, 8.87, 0], [0.94, 0, 8.21]], "born_charges_e": [{"site": "Ba", "mean": 3.06, "tensor": [[3.51, 0, -0.66], [0, 2.56, 0], [-0.74, 0, 3.13]]}, {"site": "Cu", "mean": 0.66, "tensor": [[0.51, 0, 0.26], [0, 0.87, 0], [0.38, 0, 0.6]]}, {"site": "Cr", "mean": 2.45, "tensor": [[1.31, 0, 0.86], [0, 3.52, 0], [0.62, 0, 2.54]]}, {"site": "Se1", "mean": -2.22, "tensor": [[-2.22, 0, -0.17], [0, -2.81, 0], [-0.27, 0, -1.63]]}, {"site": "Se2", "mean": -1.81, "tensor": [[-1.71, 0, 0.08], [0, -2.27, 0], [0.08, 0, -1.45]]}, {"site": "Se3", "mean": -2.15, "tensor": [[-1.39, 0, -0.36], [0, -1.87, 0], [-0.07, 0, -3.19]]}]}, "structure": {"cell": {"a": 8.128, "b": 3.98, "c": 9.095, "beta": 107.73}, "sites": [["Ba", "2e", 0.2109, 0.25, 0.2603], ["Cu", "2e", 0.0742, 0.25, 0.5864], ["Cr", "2e", 0.6707, 0.25, 0.149], ["Se", "2e", 0.1244, 0.25, 0.866], ["Se", "2e", 0.5369, 0.25, 0.858], ["Se", "2e", 0.7575, 0.25, 0.4471]], "relaxed_in": "r²SCAN", "starting_structure": "a calculated one from the Alexandria database"}, "ground_state": {"method": "r²SCAN", "program": "dft", "energy_above_hull_meV_per_atom": 17, "magnetic_order": "antiferromagnetic"}, "notes_on_the_results": {"notes": ["Those differ slightly, which adds to the error of any difference between the runs, and can by itself fail a check.", "The field's first k-mesh was too coarse, so HSE06's response is from a finer one.", "Where the gap without exact exchange is narrow or closed, as it is here, HSE06's electronic permittivity can be far off.", "The remaining notes are on the crystal's structure and ground state.", "Without a U, the gap in r²SCAN of a compound with moments on an open d shell can be several times too narrow."]}, "run_times": {"this_property": ["HSE06 single point (24 atoms, 18 k-points, spin-polarised): 2.7 min on 16 vCPUs (Intel Xeon).", "HSE06 DFPT permittivity and Born charges with their ground state (24 atoms, 18 k-points, spin-polarised): 2.6 h on 32 vCPUs (Intel Xeon).", "PBEsol+U single point, 12 runs (24 atoms, spin-polarised): from 17 s to 58 s (both of those: 18 k-points) on 4 vCPUs (Intel Xeon), summing to 7.2 min.", "PBEsol+U single point (24 atoms, 168 k-points, spin-polarised): 1.7 min on 16 vCPUs (Intel Xeon).", "PBEsol+U search for the lowest filling of the orbitals, 2 runs (24 atoms, 6 k-points, spin-polarised, light settings): 32 to 33 s each on 4 vCPUs (Intel Xeon).", "PBEsol+U single point with band energies, 2 runs (24 atoms, 168 k-points, spin-polarised): 66 s (bands at 30 k-points) and 2.7 min (bands at 137 k-points) on 16 vCPUs (Intel Xeon).", "HSE06 DFPT permittivity and Born charges with their ground state (24 atoms, 70 k-points, further k-points of its own for the field's response, spin-polarised): 1.8 h on 32 vCPUs (Intel Xeon).", "Together these used 142 vCPU-hours."]}}